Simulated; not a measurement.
{"formula": "CuFeO2", "space_group": "R-3m", "property": "the phonon spectrum, its stability, and the vibrational entropy and zero-point energy", "method": {"name": "harmonic phonons, starting from the crystal as relaxed in r²SCAN+U (U = 2.5 eV on Fe)", "program": "dft", "settings": {"functional": "PBEsol"}, "run_in": "PBEsol", "as_run": ["The crystal was first relaxed again in that method, from 11.42 to 10.94 Å³ per atom. There it has lost its gap, so these are the phonons of another electronic state. Its largest moment there is 3.35 μB, where r²SCAN+U gave 3.99."], "in_general": "Force constants come from frozen waves, after relaxing the crystal again if the functional is another, and the LO–TO splitting from Born charges. Anharmonicity is left out, so a structure that heat keeps stable can have imaginary modes. Soft modes depend strongly on the cell, and therefore on the functional. Nine in ten simple crystals' entropies lie within 6% of measured ones (76 tests; CRC Handbook; Robie and Hemingway, 1995). The DFT code gives the forces and Born charges. Our own scripts find the force constants and frequencies at the calculated wavevectors. phonopy interpolates between them, and the scripts sum over its modes."}, "caution": "Some of these results are doubtful; see the notes after them.", "structure": {"cell": {"a": 3.039, "c": 17.134}, "sites": [["Cu", "3a", 0, 0, 0], ["Fe", "3b", 0, 0, 0.5], ["O", "6c", 0, 0, 0.1066]], "relaxed_in": "r²SCAN+U (U = 2.5 eV on Fe)", "starting_structure": "a measured one from the Crystallography Open Database"}, "values": {"has_no_imaginary_phonon_by_PBEsol": false, "lowest_optical_phonon_at_Γ_(negative_if_imaginary)_by_PBEsol_in_cm⁻¹": null, "highest_phonon_at_Γ_without_the_LO_shift_by_PBEsol_in_cm⁻¹": null, "lowest_phonon_among_the_waves_that_double_the_cell_(negative_if_imaginary)_by_PBEsol_in_cm⁻¹": null, "most_imaginary_phonon_(negative_or_0_if_there_is_none)_by_PBEsol_in_cm⁻¹": -97, "top_of_the_phonon_spectrum_by_PBEsol_in_cm⁻¹": 682, "mean_phonon_frequency_by_PBEsol_in_cm⁻¹": null, "ratio_of_the_lowest_phonon_gap's_upper_edge_to_its_lower_(1_if_there_is_no_gap)_by_PBEsol": null, "zero-point_energy_by_PBEsol_in_meV_per_atom": null, "vibrational_entropy_at_298_K_by_PBEsol_in_J/(K·mol_of_atoms)": null, "harmonic_heat_capacity_at_298_K_by_PBEsol_in_J/(K·mol_of_atoms)": null}, "notes_on_the_results": {"notes": ["Harmonic phonons with PBEsol, by frozen waves at 14 distinct wavevectors, interpolated by phonopy from a superlattice that is at least 11 Å across. The crystal was first relaxed again in that method, from 11.42 to 10.94 Å³ per atom. There it has lost its gap, so these are the phonons of another electronic state. Its largest moment there is 3.35 μB, where r²SCAN+U gave 3.99. With its moments, the crystal repeats in a cell 2 times as large, in which modes are counted. The electrons are smeared by 0.15 eV, which weakens any anomaly that comes from the Fermi surface. The imaginary modes weren't calculated again with more k-points, although too few can make one where the bands are steep.", "Structure in PBEsol: {\"group\": \"R-3m\", \"cell\": {\"a\": 2.977, \"c\": 17.101}, \"sites\": [[\"Cu\", \"3a\", 0, 0, 0], [\"Fe\", \"3b\", 0, 0, 0.5], [\"O\", \"6c\", 0, 0, 0.1059]]} Neighbours: Cu has 2 O at 1.81 Å (180° apart). Fe has 6 O at 2.01 Å [FeO₆ octahedron, angles 84 to 96°]. O has 1 Cu at 1.81 Å and 3 Fe at 2.01 Å. The shortest Cu–Cu distance is 2.98 Å, Fe–Fe 2.98 Å and Cu–Fe 3.33 Å.", "Stability: there are imaginary modes at 4 of the 14 wavevectors that were calculated. The lowest mode is 97i cm⁻¹ at q = (0, 1/4, 1/2). It has 56% of its kinetic energy on O, 30% on Cu and 14% on Fe. O moves furthest. So the crystal would distort at 0 K in this electronic state, which doesn't show that it would in its own. The interpolation between the waves goes down to 127i cm⁻¹, which may be its own error. Here q is in the reciprocal axes of the conventional cell.", "The modes are counted in a larger cell than the printed crystal's, and each wave holds several of that crystal's. So Γ, the zone's boundary and a wave that doubles the cell are here the larger cell's, and no frequency counts as the crystal's value at one of those. At Γ the optical modes are at 52, 82, 116, 124, 126, 136, 181, 216, 252, 268, 280, 294, 339, 348, 352, 399, 402, 598, 605, 636 and 640 cm⁻¹. The whole spectrum's top is 682 cm⁻¹.", "On the zone's boundary, where a wave doubles the cell, the lowest mode at each point is 39 cm⁻¹ at q = (0, 0, 3/2), 46 cm⁻¹ at q = (1/2, 0, 1/2), 58 cm⁻¹ at q = (1/4, 1/4, 3/4), 67 cm⁻¹ at q = (1/4, 0, 1/4) and 70 cm⁻¹ at q = (0, 1/4, 5/4).", "The following don't count as values, since they need every mode to be real. With every imaginary mode, which is 1.5% of all, taken as a real one of the same size, the sums over the zone give a mean frequency of 280 cm⁻¹, a zero-point energy of 52.0 meV per atom, and at 298 K an entropy of 26.2 and a heat capacity of 20.8 J/(K·mol of atoms). The lowest gap in the spectrum runs from 415 to 553 cm⁻¹.", "Dispersion: every mode's frequency in cm⁻¹ along three lines from Γ, in the reciprocal axes of the conventional cell, up to the wave that doubles the cell in which modes are counted, so the folded ones are among them. A point with * is interpolated. A mode with * that lies below the lowest calculated one may be the interpolation's own error. The moments make some equivalent directions unlike. Each line is only one of those, and its indices don't say how it lies beside the spins' layers.", "Along (ζ, 0, 0), ζ = 0: 0 (×3), 52, 82, 116, 124, 126, 136, 181, 216, 252, 268, 280, 294, 339, 348, 352, 399, 402, 598, 605, 636, 640; ζ = 3/8*: 13i, 57, 72, 82, 92, 102, 138, 144, 178, 198, 224, 232, 287, 305, 309, 324, 372, 373, 394, 401, 570, 602, 631, 660; ζ = 3/4: 69i, 58, 75, 82, 109, 126, 137, 140, 158, 187, 200, 229, 259, 288, 295, 313, 345, 356, 382, 405, 565, 594, 637, 674; ζ = 9/8*: 20, 49, 61, 82, 92, 104, 113, 139, 152, 178, 190, 237, 276, 283, 306, 319, 340, 355, 381, 402, 571, 601, 635, 674; ζ = 5/4*: 94i, 61, 77, 78, 81, 110, 130, 150, 159, 177, 219, 246, 264, 271, 291, 331, 337, 365, 382, 399, 564, 607, 629, 670; ζ = 3/2: 46, 55, 75, 90, 116, 121, 147, 158, 179, 185, 186, 240, 313, 323, 331, 345, 356, 385, 396, 413, 554, 613, 621, 670.", "Along (ζ, ζ, 0), ζ = 0: as above; ζ = 1/6*: 37, 62, 69, 72, 78, 83, 137, 145, 202, 212, 217, 229, 248, 265, 296, 309, 337, 347, 376, 405, 586, 611, 625, 650; ζ = 1/4: 97i, 65, 67, 74, 78, 91, 132, 148, 155, 194, 225, 235, 258, 276, 295, 334, 340, 369, 379, 395, 580, 607, 629, 656; ζ = 7/24*: 103i, 67, 71, 72, 77, 104, 136, 140, 150, 199, 231, 245, 257, 275, 289, 337, 353, 364, 383, 393, 577, 604, 632, 658; ζ = 1/3*: 70i, 64, 72, 78, 87, 113, 137, 147, 155, 211, 235, 243, 262, 276, 285, 330, 352, 374, 375, 401, 575, 602, 633, 662; ζ = 1/2: 46, 55, 75, 90, 116, 121, 147, 158, 179, 185, 186, 240, 313, 323, 331, 345, 356, 385, 396, 413, 554, 613, 621, 670.", "Along (0, 0, ζ), ζ = 0: as above; ζ = 3/8*: 14, 15, 51, 63, 83, 113, 116, 132, 133, 179, 219, 251, 270, 276, 299, 337, 345, 347, 402, 404, 585, 617, 623, 655; ζ = 3/4: 28, 29, 48, 85, 104, 105, 122, 127, 138, 177, 224, 252, 259, 283, 311, 324, 334, 343, 406, 408, 570, 610, 631, 669; ζ = 9/8*: 39, 41, 42, 84, 91, 97, 122, 144, 174, 181, 226, 245, 251, 294, 297, 322, 332, 338, 408, 413, 558, 604, 640, 678; ζ = 3/2: 39, 45, 47, 81, 85, 95, 121, 147, 177, 216, 216, 238, 249, 280, 299, 324, 334, 335, 409, 415, 553, 602, 643, 681."], "on_the_method": {"caveats": ["O moves furthest. So the crystal would distort at 0 K in this electronic state, which doesn't show that it would in its own. The interpolation between the waves goes down to 127i cm⁻¹, which may be its own error."]}}, "run_times": {"this_calculation": ["PBEsol single point (16 atoms, 54 k-points, spin-polarised): 20 s on 4 vCPUs (Intel Xeon).", "PBEsol single point, 75 runs (spin-polarised): from 15 s (16 atoms, 540 k-points) to 24 min (32 atoms, 336 k-points) on 16 vCPUs, summing to 8.6 h.", "PBEsol single point, 79 runs (64 atoms, 168 k-points, spin-polarised): 11 min to 2.3 h each on 32 vCPUs, summing to 45 h.", "PBEsol relaxation (16 atoms, 240 k-points, spin-polarised, 8 steps): 91 s on 16 vCPUs (AMD EPYC).", "phonopy, phonon spectrum and thermal properties from given force constants (8 atoms): 2 s on 4 vCPUs (AMD EPYC).", "phonopy, phonon dispersion from given force constants (8 atoms): 2 s on 4 vCPUs (AMD EPYC).", "Together these used 1587 vCPU-hours."]}}